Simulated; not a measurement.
{"formula": "RbPaVO4", "space_group": "Imma", "property": "orbital make-up of the electronic states", "method": {"name": "r²SCAN+U (U = 1 eV on V), with Löwdin's projections of the states", "program": "our DFT code", "known_error": "In our tests on eleven compounds of Cr to Ni, VASP's U, which acts on other orbitals than our DFT code's, gave the d states 1 to 9 points more of the valence edge, in one made the lowest empty state another band's, and moved the d states' centre up by up to 0.4 eV and the anion's p down by up to 0.6 in the five where those were compared, while another choice of orbitals often changes a share by 10 to 60% of itself."}, "notes": ["Our DFT code projects the states on free atoms' orbitals, made orthogonal by Löwdin's method, and our own script averages over energy, so counts and shares are approximate.", "A shell's centre is the mean energy of the middle 80% of its filled states, over all its element's atoms, and its marks are the means around their 10% and 90% points. Its count includes its share of the bonds, so a formally empty shell has one too.", "What a shell has below the lowest energy that is counted, as in the 2s bands of N, O and F, is left out, so its count can be short.", "Energies are from the valence-band top, and states are counted down to −12 eV, or −17 for Rb 4p. A shell may have gaps between its marks, so its centre is a mean and needn't be a level. Weight in a distant band can pull a mark far out, and the centre too.", "The U lowers the filled states of the shell that it acts on and raises the empty ones, so these figures depend on its size.", "In reality the 5f states of Pa are much changed by spin–orbit coupling and by correlation, which are left out, so their figures are only a rough guide.", "The shares of the highest filled and the lowest empty state are means over any states that are degenerate with them. Those within 0.3 eV can differ, since a flatter band nearby can outweigh that state.", "The rest of the states lies in shells that aren't named, such as most elements' outer s, or in no orbital, as between the atoms. Most metals' empty p shells aren't projected on, so their neighbours' counts and shares take in part of that weight.", "The d shell of Pa is wide enough to take in part of the neighbours' states, so its weight in the filled states can be too high.", "These states are calculated without spin–orbit coupling, which would split Rb 4p.", "The remaining notes are on the crystal's structure and ground state.", "Few compounds of Pa have been made, so a missing competing phase is likelier than usual.", "In our tests on oxides, the gap in r²SCAN with a U missed measured ones by 0.5 eV on average, and was about as often too wide as too narrow.", "r²SCAN+U can choose the wrong magnetic order, or give one to a crystal that really has none."], "caution": "The crystal's structure or ground state is in some doubt; see the notes after the results.", "structure": {"cell": {"a": 7.255, "b": 7.29, "c": 8.747}, "sites": [["Rb", "4e", 0, 0.25, 0.6146], ["Pa", "4a", 0, 0, 0], ["V", "4c", 0.25, 0.25, 0.25], ["O", "8h", 0, 0.0641, 0.234], ["O", "8i", 0.1818, 0.25, 0.0052]], "relaxed_in": "r²SCAN+U (U = 1 eV on V)", "starting_structure": "a calculated one from the Alexandria database"}, "values": {"filled_shells": {"Rb 4p": {"electrons_per_atom": 5.9, "centre_eV": -10.67, "lower_mark_eV": -10.8, "upper_mark_eV": -9.8}, "Pa 6d": {"electrons_per_atom": 1.6, "centre_eV": -5.05, "lower_mark_eV": -6.1, "upper_mark_eV": -3.3}, "Pa 5f": {"electrons_per_atom": 1.6, "centre_eV": -3.52, "lower_mark_eV": -5.1, "upper_mark_eV": -1.7}, "V 3d": {"electrons_per_atom": 3.4, "centre_eV": -0.98, "lower_mark_eV": -4.3, "upper_mark_eV": -0.1}, "O 2p": {"electrons_per_atom": 4.8, "centre_eV": -4.01, "lower_mark_eV": -5.6, "upper_mark_eV": -2.7}}, "shares_within_0.3_eV_of_the_valence_band_top_percent": {"V 3d": 81, "O 2p": 12, "Pa 5f": 4, "Pa 6d": 1, "the rest": 2}, "shares_within_0.3_eV_of_the_conduction_band_bottom_percent": {"Pa 5f": 95, "V 3d": 2, "Pa 6d": 1, "O 2p": 1, "the rest": 1}, "shares_of_the_highest_filled_state_percent": {"V 3d": 76, "O 2p": 16, "Pa 5f": 2, "Pa 6d": 2, "the rest": 4}, "shares_of_the_lowest_empty_state_percent": {"Pa 5f": 96, "V 3d": 1, "O 2p": 1, "the rest": 2}}, "ground_state": {"method": "r²SCAN+U", "program": "our DFT code", "energy_above_hull_meV_per_atom": 217, "magnetic_order": "antiferromagnetic", "kind_of_order_is_decided_in_this_method": false}, "notes_on_the_results": {"notes": ["The highest energy at which Rb 4p holds most of the states is −10.48 eV, and the next band begins 4.20 eV above that.", "The remaining notes are on the crystal's structure and ground state.", "The magnetic order is undecided, since the lowest states are too close to rank with confidence.", "The gap depends on the order: in r²SCAN+U and on the same k-points, another state, with a net moment of 3.0 μB per formula unit, has a gap that is 0.06 eV narrower."]}, "run_times": {"this_property": ["Our DFT code, r²SCAN+U single point with density of states (28 atoms, 48 k-points, 448-point k-mesh for the density of states, spin-polarised): 2.8 min on 16 vCPUs (Intel Xeon)."]}}